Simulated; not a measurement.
{"formula": "CsTlAgBr6", "space_group": "C2", "property": "effective masses", "method": {"name": "r²SCAN+rVV10 without spin–orbit coupling or phonons, as the bare bands' conductivity masses, averaged over each edge's carriers at 300 K", "program": "The DFT code and BoltzTraP2 26.3.1"}, "notes": ["A carrier's mass is the harmonic mean over directions.", "The distance to the next band is the least at one k-point, among the states within 0.1 eV of the edge.", "The masses are averaged over magnetic domains.", "Spin–orbit coupling on its heavy atoms can change the masses markedly.", "The moments are held in their order, which a real crystal may have lost at 300 K. Another order, even of nearly the same energy, can halve or double a heavy mass.", "The remaining notes are on the crystal's structure and ground state.", "Without a U, the gap in r²SCAN+rVV10 of a compound with moments on an open d shell can be several times too narrow.", "r²SCAN+rVV10 can choose the wrong magnetic order, or give one to a crystal that really has none."], "caution": "Some of these results are doubtful; see the notes after them.", "values": {"electron_mass_mₑ": 15, "electron_masses_by_direction_mₑ": {"along b": 8.9, "normal to the bc plane": 21, "along c": 27}, "electron_density_of_states_mass_mₑ": 7.5, "effective_density_of_conduction_states_at_300_K_per_cm3": 5.1e+20, "distance_to_the_next_conduction_band_of_its_spin_eV": 0.94, "hole_mass_mₑ": 23, "hole_masses_by_direction_mₑ": {"along b": 15, "at 12° from the normal to the bc plane": 29, "at 12° from c": 32}, "hole_density_of_states_mass_mₑ": 9.7, "effective_density_of_valence_states_at_300_K_per_cm3": 7.6e+20, "distance_to_the_next_valence_band_of_its_spin_eV": 0.37}, "structure": {"cell": {"a": 7.454, "b": 11.573, "c": 8.034, "beta": 95.46}, "sites": [["Cs", "2a", 0, 0, 0], ["Tl", "2b", 0, 0.3454, 0.5], ["Ag", "2b", 0, 0.6963, 0.5], ["Br", "4c", 0.1273, 0.5338, 0.6998], ["Br", "4c", 0.1822, 0.2107, 0.7257], ["Br", "4c", 0.1895, 0.8505, 0.6764]], "relaxed_in": "r²SCAN+rVV10", "starting_structure": "a calculated one from the Alexandria database"}, "ground_state": {"method": "r²SCAN+rVV10", "program": "dft", "energy_above_hull_meV_per_atom": 80, "magnetic_order": "antiferromagnetic"}, "notes_on_the_results": {"notes": ["The gap of these bands, 0.48 eV, is well under HSE06's, 1.23, so their edges may be other states than the real ones, or have other shapes.", "The magnetic cell is twice as large as the crystal's primitive cell. That folds the bands, so the next band can be the same one, brought from another wavevector."], "on_the_method": {"known_error": "We have no test on magnets or on bands as narrow as its electrons' and holes', whose masses depend strongly on the functional, and whose real carriers often hop as small polarons."}}, "run_times": {"this_property": ["r²SCAN+rVV10 single point with band energies, 4 runs (18 atoms, 72 k-points, spin-polarised): from 66 s (bands at 46 k-points) to 4.2 min (bands at 320 k-points) on 16 vCPUs (Intel Xeon), summing to 11 min.", "BoltzTraP2, band interpolation and Boltzmann transport (18 atoms, 8 bands, 98 irreducible k-points): 3 s on 4 vCPUs (Intel Xeon).", "Together these used 2.9 vCPU-hours."]}}